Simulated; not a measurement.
{"material": "amorphous SiO₂/largely crystalline HfO₂ with an oxide layer of 50% P and 50% Tc", "family": "dipole layers between amorphous silica and largely crystalline hafnia", "design": {"dopant": "P", "codopant": "Tc", "share": 50}, "added_cations_1e14_per_cm2": {"P": 3.63, "Tc": 3.63}, "method": "Learned potentials made this structure. NEP89 quenched the two films, and PET-MAD relaxed them, and then, with every mass set to 25 u, melted the middle of the stack at 5000 K, held it at 3200 K for 4.5 ps, cooled it to 1400 K in 9 ps and then to 100 K, and relaxed it. r²SCAN at 500 eV (PAW, Γ point, dipole correction) then relaxed it for up to 12 steps, towards 0.12 eV/Å. Atoms tagged 0 stayed where the potentials put them, and those tagged 2 moved as one body. The undoped stacks' and crystalline oxides' values were calculated beforehand in the DFT code, with the same PAW files. A threshold shift is the vacuum step of a blank, which is the same stack with a layer of HfO₂, less this stack's. In trials with P alone, no chain of bonds joined the silica to the hafnia in 3 of 16 cells. The shift of such a cell is that of two separate faces with the oxide between them, and not of a bonded gate stack. In trials with Tc alone, no chain of bonds joined the silica to the hafnia in 8 of 11 cells. The shift of such a cell is that of two separate faces with the oxide between them, and not of a bonded gate stack.", "check_against_measurements": "This method missed its check: for six elements, differences between mean shifts were 0.32 V off, where 0.25 was allowed and predicting no change gives 0.44. That supports a large change's direction, and not its size. The other quantities are unchecked. No measured shift was compared for P. No measured shift was compared for Tc.", "limits": "There is no silicon channel, gate metal or fixed charge, and the layer was put at the interface by hand. The potentials have no explicit long-range electrostatics. PET-MAD's energies favour large dipoles more than r²SCAN's do, so it probably exaggerates differences between layers. The slab's free faces can set its gap. The melt's height is fixed by an assumed volume for each oxide, which the added thickness mostly repeats.", "note": "This is one small glass. Its step scatters from glass to glass by 0.6 to 1.2 V, depending on the layer, so only the mean of many is a prediction. A state's shares are as the DFT code divides it among the atoms, and another division would give other shares.", "zero_of_the_shifts": "The blank only adds HfO₂ to HfO₂, which should shift nothing, yet its vacuum step lies 0.26 ± 0.05 V from that of the stack with no layer, for an unknown cause. So the zero of these shifts is unsure by about that much, and those from the blank were mostly more negative than the measured ones.", "left_out_of_the_mean_because": "the gap was under 0.2 eV", "r2SCAN": {"vacuum_step_hafnia_less_silica_eV": 1.798, "slab_gap_eV": 0.007, "highest_filled_state_shares": {"Si": 0.0, "O": 0.96, "Hf": 0.04, "Tc": 0.0, "P": 0.0}, "lowest_empty_state_shares": {"Si": 0.02, "O": 0.45, "Hf": 0.0, "Tc": 0.53, "P": 0.0}, "threshold_shift_V": -3.065, "largest_force_left_eV_per_angstrom": 0.043, "dopants": {"P": {"effective_coordination_number": 3.93, "oxygen_bond_angstrom": 1.539, "share_of_its_oxygens_on_Si": 0.31, "share_of_its_oxygens_on_Hf": 0.56}, "Tc": {"effective_coordination_number": 3.74, "oxygen_bond_angstrom": 1.716, "share_of_its_oxygens_on_Si": 0.12, "share_of_its_oxygens_on_Hf": 0.31}}, "Si_O_Si_bridges": 44, "oxygens_on_one_Si": 8, "O_O_bonds": 0}, "structure_from_the_learned_potentials": {"cell_angstrom": [10.5, 10.5, 32.0], "elements": "Si O Si O O O O O O Si O O Si O O O Si O O O Si O O O Si O O O O O Si O Si Si Si Si Si Si O O O O O Si Si O O O Si O O Si O Si Si O O Si O Si O O O O Si O O O O O Si O O O O Hf O O O O Hf O O Hf O Hf Hf O O O O O Hf O Hf O Hf O Hf Hf Hf O Hf O Hf O Hf O Hf O O Hf O O Hf O Hf O O O O O O Hf Hf Hf Hf O O O O Hf O O O O O O O O O Hf O O O O Tc O O O O Tc O P Tc O O O O O O O O O O O O P O Tc P O P O O O", "tags": "11010110011110111000000011111010111100011100100100101001100110111001000112222112122212121111211211121212221122211211221112111221122222221111221211111111111111111111111111111111", "positions_angstrom": [[9.061, 5.277, 12.466], [2.4, 0.215, 20.744], [9.562, 9.841, 6.782], [8.864, 8.341, 15.001], [8.583, 8.67, 6.173], [9.161, 3.686, 12.409], [2.705, 1.488, 12.281], [3.155, 3.699, 8.337], [9.185, 4.072, 6.077], [3.312, 5.249, 11.745], [2.19, 10.202, 10.483], [2.782, 6.623, 12.52], [7.418, 7.674, 9.964], [2.905, 9.26, 8.069], [3.911, 8.256, 10.167], [6.303, 3.569, 10.474], [2.466, 8.836, 9.623], [1.441, 1.63, 7.772], [7.373, 2.01, 6.256], [2.531, 6.176, 7.787], [7.741, 3.559, 6.708], [5.068, 5.57, 8.066], [2.299, 7.861, 5.846], [6.284, 1.317, 8.528], [3.025, 10.48, 11.842], [1.507, 2.831, 10.076], [8.968, 7.906, 10.346], [4.895, 5.054, 12.032], [0.254, 1.912, 11.977], [8.574, 0.166, 7.798], [8.959, 9.288, 16.358], [7.752, 3.458, 8.363], [5.05, 8.864, 11.164], [7.09, 2.513, 9.48], [6.316, 5.043, 11.223], [9.149, 2.199, 11.82], [7.122, 0.737, 7.271], [2.515, 6.272, 6.169], [0.587, 4.054, 7.792], [4.616, 10.377, 11.539], [8.757, 0.327, 15.754], [3.248, 5.526, 10.167], [2.121, 0.061, 5.868], [1.067, 1.28, 6.203], [9.961, 7.572, 14.059], [4.037, 5.784, 5.692], [10.129, 0.573, 5.869], [1.174, 7.883, 10.133], [3.575, 5.255, 8.621], [0.416, 9.106, 7.293], [7.456, 5.419, 12.314], [7.108, 8.424, 6.872], [9.478, 6.04, 13.834], [5.492, 5.781, 6.506], [1.964, 9.177, 6.743], [6.574, 8.818, 10.745], [8.556, 1.16, 12.955], [1.657, 3.068, 8.509], [7.347, 8.009, 8.432], [1.7, 2.608, 11.647], [10.094, 5.88, 11.326], [6.373, 9.893, 6.713], [2.316, 4.033, 12.197], [3.648, 7.566, 14.679], [10.357, 7.488, 11.055], [0.985, 2.749, 5.494], [1.237, 5.369, 5.621], [8.308, 1.952, 10.462], [6.233, 7.219, 6.24], [6.572, 4.59, 6.18], [0.334, 4.105, 6.191], [3.251, 8.754, 19.283], [3.567, 4.196, 22.323], [2.34, 8.102, 24.685], [0.577, 3.169, 26.5], [4.089, 6.989, 24.972], [5.834, 5.582, 24.486], [0.823, 1.546, 22.827], [0.802, 9.115, 19.578], [7.593, 0.362, 26.437], [4.99, 4.199, 20.924], [4.085, 3.173, 26.499], [0.583, 0.36, 26.443], [4.082, 1.738, 24.974], [5.922, 2.687, 21.543], [0.589, 6.986, 24.979], [4.409, 7.819, 21.057], [7.581, 3.172, 26.496], [9.193, 2.19, 21.23], [8.097, 9.098, 17.662], [8.195, 2.994, 16.894], [5.904, 4.446, 15.969], [9.331, 4.322, 26.073], [3.54, 5.966, 20.324], [2.128, 6.191, 18.896], [2.327, 0.326, 24.488], [9.992, 3.882, 20.983], [0.075, 9.219, 16.713], [2.196, 2.495, 18.62], [2.331, 4.321, 26.074], [0.07, 8.062, 21.297], [5.833, 2.853, 24.679], [9.484, 0.569, 22.326], [4.081, 5.613, 26.44], [0.579, 1.735, 24.971], [4.095, 8.421, 26.5], [5.808, 0.794, 22.142], [0.507, 6.846, 22.877], [5.834, 4.323, 26.068], [7.588, 8.422, 26.498], [5.839, 8.105, 24.677], [2.262, 5.947, 22.32], [9.039, 9.553, 21.03], [9.332, 5.582, 24.493], [2.52, 9.948, 22.626], [3.846, 2.94, 17.171], [9.342, 9.574, 26.069], [9.342, 8.103, 24.685], [1.736, 4.438, 18.259], [0.798, 6.25, 20.339], [2.153, 0.404, 18.358], [0.594, 8.418, 26.506], [7.606, 7.157, 22.797], [2.327, 2.635, 21.85], [7.527, 9.088, 19.686], [7.584, 1.738, 24.967], [5.842, 9.571, 26.069], [3.565, 2.896, 20.047], [10.033, 4.93, 16.378], [5.836, 0.329, 24.486], [7.58, 5.614, 26.446], [7.589, 6.989, 24.973], [4.085, 0.362, 26.442], [2.33, 2.85, 24.688], [9.337, 0.328, 24.482], [2.325, 5.577, 24.49], [2.449, 9.288, 16.121], [6.574, 0.099, 20.46], [1.047, 4.212, 22.218], [3.771, 1.386, 22.769], [0.583, 5.61, 26.45], [2.34, 9.571, 26.074], [7.608, 1.056, 22.942], [9.331, 2.856, 24.68], [5.908, 8.074, 19.804], [5.319, 7.957, 16.714], [4.905, 4.323, 17.309], [4.063, 6.823, 22.838], [4.661, 10.453, 17.301], [9.396, 4.281, 19.016], [8.516, 5.044, 21.686], [4.421, 9.252, 16.162], [4.904, 7.946, 12.529], [3.517, 7.822, 13.239], [9.746, 1.049, 14.393], [6.633, 6.259, 10.178], [0.331, 2.341, 17.428], [1.508, 7.252, 17.259], [10.246, 2.587, 14.822], [6.246, 5.871, 21.135], [1.036, 2.629, 20.188], [5.786, 4.191, 18.793], [0.528, 10.498, 14.138], [5.099, 9.886, 14.751], [8.42, 7.197, 20.47], [0.503, 9.551, 22.581], [2.307, 8.088, 21.606], [1.267, 8.338, 16.268], [3.935, 5.731, 17.438], [9.656, 3.65, 17.405], [7.677, 6.315, 21.552], [0.87, 7.684, 14.905], [2.156, 9.836, 19.465], [10.317, 8.159, 12.567], [4.519, 9.502, 22.151], [2.741, 9.162, 12.863]]}, "structure_after_r2SCAN": {"cell_angstrom": [10.5, 10.5, 32.0], "elements": "Si O Si O O O O O O Si O O Si O O O Si O O O Si O O O Si O O O O O Si O Si Si Si Si Si Si O O O O O Si Si O O O Si O O Si O Si Si O O Si O Si O O O O Si O O O O O Si O O O O Hf O O O O Hf O O Hf O Hf Hf O O O O O Hf O Hf O Hf O Hf Hf Hf O Hf O Hf O Hf O Hf O O Hf O O Hf O Hf O O O O O O Hf Hf Hf Hf O O O O Hf O O O O O O O O O Hf O O O O Tc O O O O Tc O P Tc O O O O O O O O O O O O P O Tc P O P O O O", "tags": "11010110011110111000000011111010111100011100100100101001100110111001000112222112122212121111211211121212221122211211221112111221122222221111221211111111111111111111111111111111", "positions_angstrom": [[9.146, 5.214, 12.439], [2.659, 0.002, 20.77], [9.562, 9.841, 6.782], [9.014, 8.233, 14.993], [8.583, 8.67, 6.173], [9.221, 3.632, 12.312], [2.744, 1.439, 12.27], [3.155, 3.699, 8.337], [9.185, 4.072, 6.077], [3.362, 5.198, 11.749], [2.23, 10.154, 10.497], [2.842, 6.564, 12.523], [7.471, 7.646, 9.963], [2.905, 9.26, 8.069], [3.972, 8.235, 10.109], [6.349, 3.546, 10.478], [2.505, 8.804, 9.629], [1.441, 1.63, 7.772], [7.373, 2.01, 6.256], [2.531, 6.176, 7.787], [7.741, 3.559, 6.708], [5.068, 5.57, 8.066], [2.299, 7.861, 5.846], [6.284, 1.317, 8.528], [3.072, 10.426, 11.861], [1.527, 2.826, 10.067], [9.027, 7.858, 10.309], [4.948, 5.014, 12.017], [0.296, 1.827, 11.913], [8.574, 0.166, 7.798], [9.124, 9.175, 16.36], [7.752, 3.458, 8.363], [5.104, 8.83, 11.135], [7.125, 2.489, 9.495], [6.381, 5.017, 11.238], [9.186, 2.114, 11.822], [7.122, 0.737, 7.271], [2.515, 6.272, 6.169], [0.587, 4.054, 7.792], [4.656, 10.335, 11.512], [8.89, 0.21, 15.764], [3.283, 5.509, 10.168], [2.121, 0.061, 5.868], [1.067, 1.28, 6.203], [10.103, 7.475, 14.058], [4.037, 5.784, 5.692], [10.129, 0.573, 5.869], [1.221, 7.838, 10.096], [3.575, 5.255, 8.621], [0.416, 9.106, 7.293], [7.534, 5.387, 12.308], [7.108, 8.424, 6.872], [9.62, 5.944, 13.796], [5.492, 5.781, 6.506], [1.964, 9.177, 6.743], [6.634, 8.798, 10.732], [8.61, 1.122, 12.987], [1.657, 3.068, 8.509], [7.347, 8.009, 8.432], [1.732, 2.553, 11.638], [10.144, 5.818, 11.262], [6.373, 9.893, 6.713], [2.367, 3.977, 12.175], [3.808, 7.496, 14.649], [10.412, 7.427, 11.037], [0.985, 2.749, 5.494], [1.237, 5.369, 5.621], [8.332, 1.884, 10.445], [6.233, 7.219, 6.24], [6.572, 4.59, 6.18], [0.334, 4.105, 6.191], [3.526, 8.58, 19.271], [3.839, 3.913, 22.261], [2.626, 7.816, 24.691], [0.863, 2.883, 26.506], [4.375, 6.702, 24.978], [6.12, 5.296, 24.492], [1.141, 1.253, 22.816], [1.088, 8.885, 19.597], [7.879, 0.076, 26.443], [5.262, 3.935, 20.868], [4.371, 2.887, 26.504], [0.869, 0.074, 26.449], [4.368, 1.451, 24.98], [6.176, 2.417, 21.481], [0.875, 6.7, 24.984], [4.689, 7.567, 21.066], [7.866, 2.885, 26.502], [9.518, 1.935, 21.225], [8.292, 8.928, 17.666], [8.508, 2.951, 16.746], [6.149, 4.487, 15.935], [9.617, 4.035, 26.079], [3.791, 5.746, 20.308], [2.383, 6.073, 18.903], [2.613, 0.039, 24.494], [10.28, 3.63, 20.932], [0.243, 9.094, 16.697], [2.481, 2.348, 18.553], [2.616, 4.034, 26.08], [0.336, 7.803, 21.306], [6.118, 2.567, 24.684], [9.761, 0.308, 22.323], [4.367, 5.326, 26.446], [0.864, 1.449, 24.977], [4.381, 8.134, 26.506], [6.085, 0.541, 22.143], [0.793, 6.569, 22.882], [6.12, 4.036, 26.074], [7.874, 8.135, 26.504], [6.125, 7.819, 24.683], [2.543, 5.651, 22.317], [9.311, 9.299, 21.034], [9.618, 5.295, 24.499], [2.78, 9.69, 22.642], [4.066, 2.969, 17.051], [9.628, 9.287, 26.075], [9.628, 7.817, 24.691], [2.031, 4.315, 18.267], [1.035, 6.019, 20.322], [2.387, 0.225, 18.377], [0.879, 8.132, 26.512], [7.893, 6.864, 22.814], [2.606, 2.339, 21.795], [7.779, 8.83, 19.698], [7.87, 1.451, 24.973], [6.127, 9.284, 26.074], [3.855, 2.648, 19.96], [10.364, 4.908, 16.374], [6.122, 0.042, 24.492], [7.866, 5.328, 26.451], [7.874, 6.702, 24.979], [4.371, 0.076, 26.448], [2.616, 2.563, 24.694], [9.623, 0.042, 24.488], [2.611, 5.291, 24.496], [2.594, 9.21, 16.053], [6.836, -0.168, 20.469], [1.327, 3.927, 22.174], [4.048, 1.13, 22.769], [0.869, 5.324, 26.456], [2.626, 9.285, 26.08], [7.891, 0.82, 22.933], [9.617, 2.569, 24.686], [6.166, 7.81, 19.786], [5.601, 8.108, 16.528], [5.14, 4.325, 17.263], [4.346, 6.541, 22.844], [4.773, 10.549, 17.133], [9.675, 4.065, 18.955], [8.793, 4.771, 21.665], [4.55, 9.309, 16.038], [4.97, 7.87, 12.46], [3.609, 7.755, 13.224], [9.872, 0.973, 14.397], [6.693, 6.226, 10.173], [0.652, 2.26, 17.254], [1.734, 7.145, 17.225], [10.387, 2.539, 14.707], [6.515, 5.602, 21.147], [1.317, 2.405, 20.104], [6.014, 4.087, 18.736], [0.58, 10.36, 14.051], [5.063, 9.954, 14.558], [8.667, 6.939, 20.479], [0.776, 9.277, 22.591], [2.587, 7.816, 21.605], [1.437, 8.224, 16.253], [4.194, 5.748, 17.448], [9.969, 3.563, 17.31], [7.95, 6.038, 21.556], [1.025, 7.577, 14.875], [2.42, 9.648, 19.474], [10.407, 8.068, 12.544], [4.788, 9.248, 22.149], [2.818, 9.082, 12.842]]}, "run_times": ["melt and quench of 2 cells with the learned potential PET-MAD, 64 runs (176 atoms): 3,109 to 8,227 s each on 4 vCPUs (AMD EPYC, Intel Xeon).", "r²SCAN relaxation, 126 runs (176 atoms): 161 to 2,006 s each on 16 vCPUs (AMD EPYC, Intel Xeon).", "HSE06 single point, 3 runs (176 atoms): 823 to 1,023 s each on 16 vCPUs (AMD EPYC)."]}